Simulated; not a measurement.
{"formula": "Nb14WIr", "space_group": "Cmmm", "property": "Bader charges", "method": {"name": "r²SCAN, with Bader's analysis of the density", "program": "our DFT code", "known_error": "In our tests on over 100 crystals, our DFT code's and VASP's mean charges of an element differed by 0.01 e in the median, and by about 0.3 e at most, in perchlorates, where our DFT code's match a calculation with all the electrons."}, "notes": ["Sites are numbered by element in the order of the structure's list, and are given only where an element's atoms differ by 0.05 e or more.", "A Bader charge is not an oxidation state: in a salt it's usually smaller, and in an alloy it also counts how the atoms share the space.", "Our own script averages the atoms' charges, and gives any maximum of the density on a bond between two like atoms of a non-metal or metalloid to those atoms.", "Electrons between the atoms, as in an electride, count as an atom's unless the density has a maximum there.", "The values leave out spin–orbit coupling."], "structure": {"cell": {"a": 6.515, "b": 9.318, "c": 9.24}, "sites": [["Nb", "2a", 0, 0, 0], ["Nb", "2b", 0.5, 0, 0], ["Nb", "4e", 0.25, 0.25, 0], ["Nb", "4f", 0.25, 0.25, 0.5], ["Nb", "8n", 0, 0.25, 0.2526], ["Nb", "8o", 0.2518, 0, 0.2578], ["W", "2c", 0.5, 0, 0.5], ["Ir", "2d", 0, 0, 0.5]], "relaxed_in": "r²SCAN", "starting_structure": "a calculated one from the Alexandria database"}, "values": {"mean_charges_e": {"Nb": 0.19, "W": -0.81, "Ir": -1.89}, "charges_of_unlike_sites_e": {"Nb1": 0.01, "Nb2": -0.01, "Nb3": 0.01, "Nb4": 0.55, "Nb5": 0.1, "Nb6": 0.3}, "mean_basin_volumes_Å3": {"Nb": 17.0, "W": 20.1, "Ir": 22.8}}, "ground_state": {"method": "r²SCAN", "program": "our DFT code", "energy_above_hull_meV_per_atom": 13, "magnetic_order": "none"}, "run_times": {"this_property": ["Our DFT code, r²SCAN single point with Bader charges (16 atoms, 800 k-points): 40 s on 16 vCPUs (AMD EPYC)."]}}